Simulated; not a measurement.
{"formula": "BaZnOS", "space_group": "Cmcm", "property": "band gap", "method": {"name": "HSE06, without phonons or spin–orbit coupling, but for the values that name the coupling", "program": "dft", "known_error": "In our tests on 150 semiconductors to which it gave 1 to 4 eV, HSE06 missed the measured gap by 0.3 eV on average, and was up to about 1 eV too narrow in ionic ones."}, "notes": ["Coordinates of k are in the reciprocal axes of the conventional cell."], "structure": {"cell": {"a": 3.955, "b": 12.904, "c": 6.125}, "sites": [["Ba", "4c", 0, 0.3926, 0.25], ["Zn", "4c", 0, 0.0971, 0.25], ["O", "4a", 0, 0, 0], ["S", "4c", 0, 0.6918, 0.25]], "relaxed_in": "r²SCAN", "starting_structure": "a measured one from the Crystallography Open Database"}, "values": {"band_gap_eV": 3.41, "gap_type": "indirect", "valence_top_at": "Γ", "conduction_bottom_at": "zone-boundary point k = (0, 1, 0)", "least_direct_gap_eV": 3.69, "least_direct_gap_at": "Γ", "band_gap_with_spin_orbit_eV": 3.4}, "measured": ["The measured optical gap is 3.9 ± 0.3 eV, at an unstated temperature, by diffuse-reflectance spectroscopy, taken here to be of the form with space group Cmcm (Broadley et al., Inorganic Chemistry, 2005).", "A measured optical gap includes the effect of vibrations, which usually narrow it, by as much as 1 eV in the widest gaps. The exciton's binding lowers it too, and only some calculations include that. It can lie above a calculated one where the gap is indirect or forbidden, or where it is read from a Tauc plot, which depends on the kind of transition that is assumed."], "ground_state": {"method": "r²SCAN", "program": "dft", "energy_above_hull_meV_per_atom": 0, "band_gap_eV": 2.69, "magnetic_order": "none"}, "notes_on_the_results": {"notes": ["The gap with spin–orbit coupling is HSE06's, less the 0.01 eV that the coupling takes from the gap in r²SCAN on this structure."]}, "run_times": {"this_property": ["HSE06 single point (8 atoms, 72 k-points): 15 s on 16 vCPUs (AMD EPYC).", "r²SCAN+SOC single point with band energies (8 atoms, 60 k-points, with a search for the band edges): 44 s on 16 vCPUs (Intel Xeon).", "Together these used 16 vCPU-minutes.", "Of these, the runs added for a study of the band edges with spin–orbit coupling used 12 vCPU-minutes."]}}